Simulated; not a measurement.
{"formula": "Y2CoP", "space_group": "Amm2", "property": "altermagnetism and spin splitting", "method": {"name": "r²SCAN", "program": "dft", "known_error": "Its classing of a given order agreed with a second analysis for all 137 antiferromagnets in our tests, so it is as sure as the calculated order and structure."}, "notes": ["The remaining notes are on the crystal's structure and ground state.", "r²SCAN puts the magnetic metals Cr, Fe and Co too low in energy beside many of their compounds, so one that has been made can seem unstable, most of all where that element is among its competing phases.", "r²SCAN can give a metal moments that are too large, or that the real one lacks, and can choose the wrong order."], "structure": {"cell": {"a": 3.985, "b": 3.898, "c": 10.584}, "sites": [["Y", "2a", 0, 0, 0], ["Y", "2b", 0.5, 0, 0.2785], ["Co", "2a", 0, 0, 0.7111], ["P", "2b", 0.5, 0, 0.5698]], "relaxed_in": "r²SCAN", "starting_structure": "a calculated one from the Alexandria database"}, "values": {"is_altermagnet": false, "largest_spin_moment_within_a_sphere_μB": 1.45}, "ground_state": {"method": "r²SCAN", "program": "dft", "energy_above_hull_meV_per_atom": 77, "magnetic_order": "antiferromagnetic"}, "notes_on_the_results": {"notes": ["In the calculated order, spins are parallel out to 5.57 Å, and opposed in all of the Co–Co pairs at 5.64 Å and in all at 6.91 Å. The real crystal's pattern can be another.", "It isn't an altermagnet, since a translation takes one spin's atoms to the other's, which makes the two spins' bands the same at every k-point. None of the orders that were searched is one."]}}